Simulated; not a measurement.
{"material": "amorphous Zr₀.₈Ta₀.₂O₂.₁ on Si₃Ge", "family": "amorphous insulators on silicon, germanium and other cubic channels", "design": {"channel": "Si3Ge", "host": "Zr", "guest": "Ta", "share": 0.2, "nitrogen": 0}, "what": "one periodic stack of amorphous Zr₀.₈Ta₀.₂O₂.₁ and Si₃Ge(001), with two interfaces", "formula": "Ta8Zr32Ge24O100Si64", "method": "A stack is periodic, with two abrupt interfaces on Si₃Ge(001), and has no native oxide, interlayer, hydrogen or fixed charge. The insulator has just enough extra anions to take the electrons of the faces' cut bonds. The channel is an unstrained, ordered cell of eight atoms, and not a random alloy. The insulator was melted and quenched between the faces by the learned potential PET-MAD, with every mass set to 25 u, under restraints that keep the channel whole, its back bonds free of anions, the anions apart and the film unpolarised. Then r²SCAN relaxed it for up to about eight steps at one k-point, with the channel's inner planes held, and lined up the two sides by the potentials at their atoms. The insulator's edges are medians over 6 cells of the glass alone, which PET-MAD quenched and r²SCAN relaxed. They are from PBE0 with 1/ε∞ of exact exchange, in one snapshot of PET-MAD's zero-point and 300 K vibrations. The channel's edges are HSE06's at r²SCAN's lattice, with the valence edge raised as spin–orbit coupling raises r²SCAN's. The code is our DFT code, but for the channel's lattice and spin–orbit shift and the glass's ε∞, which are VASP's.", "check_against_measurements": {"summary": "This method failed its check, against internal photoemission from one group on 12 channels and photoemission from seven groups on silicon. Between channels, a change in the insulator's conduction edge over the channel's valence edge was 0.68 eV off (root mean square), where 0.5 was allowed and predicting no change gives 0.70. A change of insulator was 0.69 eV off for electrons, against 0.64, and 0.87 for holes, against 0.92. Without silica, both were about twice as far off as predicting no change. Against internal photoemission, the conduction edges of insulators other than silica lay 0.5 eV too low on silicon, on average, and 0.5 eV too high on germanium. Barriers for holes were 0.7 eV too high on average, and Al₂O₃'s and HfO₂'s on silicon 0.9 to 2.3 eV too high. Nine of the alloy channels weren't compared, SiGe among them. The channel's gap, which the barrier for electrons subtracts, is unchecked, as are the density, the permittivity and the bonds.", "properties": {}}, "caveats": ["The potential feels no long-range field, and it sets where the ions near the interface end up, and so the interface's dipole. Melting eight pairs again in r²SCAN moved their mean barriers by up to 0.7 eV, and the standard errors leave that out.", "A stack has a gap if r²SCAN gives it over 0.3 eV at its one k-point. The others are averaged in, and the mean is unsound if they are the majority.", "By our own rule, a cell is partly crystallised if its cations' strongest Bragg peak is over half a perfect crystal's. Glassy ones have 0.15 to 0.4 of it, and some lie between.", "The hybrid's gaps of these glasses can miss those of real films by about 2 eV either way. Silica's is 9.9 eV against a measured 8.9 (Afanas'ev and Stesmans, 2000)."], "against_photoemission": "This very pair wasn't compared. In the check's ZrO₂ on Si, the insulator's conduction edge over the channel's valence edge is 0.57 eV below the median of 3 series of measurements (whose values span 1.0 eV), and the barrier for holes is 0.30 eV above the median of 3 series of measurements (whose values span 0.6 eV). This design may miss by another amount.", "this_stack": {"electron_barrier_ev": null, "hole_barrier_ev": null, "r2scan_gap_at_one_k_point_ev": 0.896}, "mean_of_all_stacks": {"electron_barrier_ev": null, "hole_barrier_ev": null, "percent_with_a_gap": 100.0}, "partly_crystallised": false, "strongest_bragg_peak_of_the_cations": 0.287, "mean_atom_of_the_channel_faces": {"bonds_to_insulator_anions": 2.125, "bonds_to_insulator_cations": 0.0, "bonds_along_the_face": 0.0, "share_with_under_four_bonds": 0.0}, "largest_force_left_ev_angstrom": 0.089, "quench_ps": 14.1, "structure_from_learned_potential": {"lattice_angstrom": [[10.99, 0.0, 0.0], [0.0, 10.99, 0.0], [0.0, 0.0, 32.367]], "sites_fractional": [["Si", 0.0352, 0.0097, 0.4278], ["Si", 0.228, 0.2265, 0.4281], ["Si", 0.949, 0.4843, 0.4315], ["Si", 0.2798, 0.7635, 0.4295], ["Si", 0.4588, 0.9897, 0.4287], ["Si", 0.761, 0.2639, 0.4255], ["Si", 0.5339, 0.5126, 0.4269], ["Si", 0.722, 0.7309, 0.4278], ["Ge", 0.1138, 0.3791, 0.3905], ["Si", 0.3667, 0.1272, 0.3819], ["Ge", 0.1324, 0.8649, 0.3845], ["Si", 0.3852, 0.6231, 0.3865], ["Ge", 0.6276, 0.372, 0.3803], ["Si", 0.8807, 0.1191, 0.3877], ["Ge", 0.6127, 0.8778, 0.3877], ["Si", 0.8664, 0.6287, 0.3841], ["Si", 0.998, 0.2495, 0.3426], ["Ge", 0.2477, 0.9975, 0.3388], ["Si", 0.9987, 0.7475, 0.3416], ["Ge", 0.2493, 0.4999, 0.3439], ["Si", 0.4969, 0.2481, 0.3399], ["Ge", 0.7496, 0.999, 0.3431], ["Si", 0.4987, 0.7496, 0.3409], ["Ge", 0.752, 0.502, 0.3383], ["Si", 0.1236, 0.1264, 0.2971], ["Si", 0.3764, 0.3736, 0.2971], ["Si", 0.1236, 0.6264, 0.2971], ["Si", 0.3764, 0.8736, 0.2971], ["Si", 0.6236, 0.1264, 0.2971], ["Si", 0.8764, 0.3736, 0.2971], ["Si", 0.6236, 0.6264, 0.2971], ["Si", 0.8764, 0.8736, 0.2971], ["Si", 0.9986, 0.0014, 0.2556], ["Si", 0.2514, 0.2486, 0.2556], ["Si", 0.9986, 0.5014, 0.2556], ["Si", 0.2514, 0.7486, 0.2556], ["Si", 0.4986, 0.0014, 0.2556], ["Si", 0.7514, 0.2486, 0.2556], ["Si", 0.4986, 0.5014, 0.2556], ["Si", 0.7514, 0.7486, 0.2556], ["Ge", 0.1236, 0.3736, 0.2132], ["Si", 0.3764, 0.1264, 0.2132], ["Ge", 0.1236, 0.8736, 0.2132], ["Si", 0.3764, 0.6264, 0.2132], ["Ge", 0.6236, 0.3736, 0.2132], ["Si", 0.8764, 0.1264, 0.2132], ["Ge", 0.6236, 0.8736, 0.2132], ["Si", 0.8764, 0.6264, 0.2132], ["Si", 0.9986, 0.2486, 0.1698], ["Ge", 0.2514, 0.0014, 0.1698], ["Si", 0.9986, 0.7486, 0.1698], ["Ge", 0.2514, 0.5014, 0.1698], ["Si", 0.4986, 0.2486, 0.1698], ["Ge", 0.7514, 0.0014, 0.1698], ["Si", 0.4986, 0.7486, 0.1698], ["Ge", 0.7514, 0.5014, 0.1698], ["Si", 0.1236, 0.1264, 0.1273], ["Si", 0.3764, 0.3736, 0.1273], ["Si", 0.1236, 0.6264, 0.1273], ["Si", 0.3764, 0.8736, 0.1273], ["Si", 0.6236, 0.1264, 0.1273], ["Si", 0.8764, 0.3736, 0.1273], ["Si", 0.6236, 0.6264, 0.1273], ["Si", 0.8764, 0.8736, 0.1273], ["Si", 0.0001, 0.0017, 0.0881], ["Si", 0.2567, 0.2468, 0.0831], ["Si", 0.0048, 0.5005, 0.0857], ["Si", 0.2617, 0.7404, 0.0849], ["Si", 0.5029, 0.9996, 0.0816], ["Si", 0.7515, 0.2491, 0.0861], ["Si", 0.5094, 0.4929, 0.0852], ["Si", 0.7512, 0.7487, 0.0891], ["Ge", 0.1242, 0.3717, 0.0412], ["Si", 0.3899, 0.1332, 0.0356], ["Ge", 0.121, 0.8645, 0.0492], ["Si", 0.402, 0.6259, 0.0411], ["Ge", 0.613, 0.3492, 0.04], ["Si", 0.8946, 0.1402, 0.0465], ["Ge", 0.6325, 0.8587, 0.0421], ["Si", 0.8852, 0.6406, 0.0483], ["Si", 0.0223, 0.2316, 0.9883], ["Ge", 0.2325, 0.9994, 0.0053], ["Si", 0.9834, 0.7751, 0.0011], ["Ge", 0.2757, 0.4976, 0.9988], ["Si", 0.4451, 0.2426, 0.9715], ["Ge", 0.7863, 0.9857, 0.0103], ["Si", 0.5528, 0.7082, 0.9939], ["Ge", 0.7605, 0.5014, 0.0133], ["Zr", 0.7991, 0.6461, 0.832], ["O", 0.7883, 0.3319, 0.9], ["O", 0.9894, 0.651, 0.8129], ["O", 0.0496, 0.253, 0.5236], ["O", 0.8118, 0.655, 0.7642], ["Zr", 0.2024, 0.6547, 0.5303], ["O", 0.6961, 0.4927, 0.8465], ["O", 0.2763, 0.9792, 0.7476], ["Zr", 0.2668, 0.4332, 0.7576], ["O", 0.9034, 0.4315, 0.8115], ["Ta", 0.7112, 0.7122, 0.715], ["O", 0.3444, 0.7759, 0.8935], ["Zr", 0.5391, 0.7627, 0.8868], ["O", 0.8651, 0.0041, 0.901], ["O", 0.0559, 0.8572, 0.6232], ["O", 0.1214, 0.6638, 0.8796], ["O", 0.7422, 0.3727, 0.641], ["O", 0.445, 0.4468, 0.789], ["O", 0.0015, 0.9308, 0.4681], ["O", 0.9186, 0.9018, 0.9832], ["Zr", 0.7188, 0.694, 0.6003], ["O", 0.7586, 0.8689, 0.6142], ["Ta", 0.0179, 0.7022, 0.6423], ["Zr", 0.7261, 0.5114, 0.9169], ["O", 0.1168, 0.679, 0.6946], ["O", 0.8941, 0.7098, 0.6927], ["O", 0.6301, 0.6188, 0.4426], ["O", 0.698, 0.6813, 0.9018], ["O", 0.5718, 0.3482, 0.7069], ["O", 0.3206, 0.7381, 0.5656], ["O", 0.3516, 0.1712, 0.9401], ["O", 0.3576, 0.3736, 0.9702], ["O", 0.6831, 0.2315, 0.4673], ["O", 0.1123, 0.4237, 0.8876], ["O", 0.0987, 0.4948, 0.5435], ["Zr", 0.2005, 0.3445, 0.5248], ["O", 0.5257, 0.0875, 0.766], ["O", 0.6, 0.9347, 0.8866], ["Zr", 0.099, 0.5112, 0.8328], ["O", 0.2346, 0.6965, 0.4716], ["O", 0.3679, 0.2776, 0.7379], ["O", 0.7202, 0.1273, 0.6804], ["O", 0.1027, 0.8844, 0.8958], ["O", 0.0733, 0.4884, 0.755], ["O", 0.5804, 0.2442, 0.952], ["O", 0.5276, 0.0252, 0.579], ["Ta", 0.2088, 0.7554, 0.9235], ["O", 0.7187, 0.132, 0.8653], ["O", 0.0187, 0.1394, 0.6039], ["O", 0.3322, 0.6007, 0.7332], ["O", 0.5755, 0.664, 0.7485], ["Zr", 0.7321, 0.0414, 0.7434], ["O", 0.5814, 0.3009, 0.8293], ["O", 0.085, 0.9885, 0.816], ["O", 0.3683, 0.8781, 0.4434], ["O", 0.8571, 0.4809, 0.966], ["O", 0.3025, 0.9986, 0.597], ["Zr", 0.6703, 0.0202, 0.6237], ["O", 0.3107, 0.1039, 0.8236], ["O", 0.9536, 0.5429, 0.4775], ["O", 0.1234, 0.1551, 0.8929], ["O", 0.8832, 0.3474, 0.7134], ["Zr", 0.51, 0.2511, 0.4849], ["O", 0.224, 0.5843, 0.9524], ["O", 0.5275, 0.2585, 0.5465], ["O", 0.1147, 0.1072, 0.9817], ["O", 0.4994, 0.426, 0.466], ["O", 0.3907, 0.4706, 0.6361], ["Zr", 0.4342, 0.5838, 0.5864], ["Zr", 0.2363, 0.2956, 0.9162], ["Ta", 0.7464, 0.9448, 0.856], ["O", 0.7998, 0.6868, 0.5424], ["Ta", 0.7341, 0.297, 0.6906], ["O", 0.0303, 0.7012, 0.9605], ["O", 0.7028, 0.0353, 0.9682], ["O", 0.4786, 0.6163, 0.8455], ["Zr", 0.0212, 0.524, 0.9313], ["O", 0.6706, 0.7818, 0.8335], ["O", 0.917, 0.1785, 0.9548], ["Zr", 0.9198, 0.5451, 0.5387], ["O", 0.087, 0.3402, 0.9577], ["O", 0.5243, 0.2453, 0.6263], ["O", 0.032, 0.727, 0.5347], ["O", 0.2489, 0.5777, 0.8069], ["O", 0.3282, 0.5035, 0.543], ["O", 0.308, 0.1842, 0.6419], ["O", 0.744, 0.9946, 0.8021], ["O", 0.8299, 0.3781, 0.5532], ["O", 0.904, 0.0293, 0.7366], ["Zr", 0.5332, 0.2806, 0.7671], ["Zr", 0.4292, 0.8611, 0.6074], ["O", 0.1494, 0.6119, 0.6222], ["O", 0.5499, 0.744, 0.5814], ["Zr", 0.7353, 0.1626, 0.9267], ["Ta", 0.4126, 0.1543, 0.5915], ["Zr", 0.9973, 0.6616, 0.7446], ["O", 0.8833, 0.0028, 0.5385], ["O", 0.782, 0.7973, 0.467], ["Zr", 0.9145, 0.1717, 0.5563], ["O", 0.6729, 0.6552, 0.6629], ["O", 0.7502, 0.1662, 0.5902], ["Ta", 0.4967, 0.4412, 0.8547], ["Zr", 0.0231, 0.0251, 0.9269], ["O", 0.6076, 0.5157, 0.5839], ["O", 0.228, 0.8886, 0.963], ["Zr", 0.6704, 0.3394, 0.5833], ["O", 0.0962, 0.1763, 0.761], ["O", 0.6533, 0.5986, 0.9832], ["O", 0.3516, 0.3678, 0.8733], ["O", 0.1233, 0.0203, 0.6849], ["Zr", 0.2735, 0.5943, 0.6708], ["O", 0.8608, 0.3666, 0.439], ["O", 0.3859, 0.7096, 0.6422], ["O", 0.6915, 0.8775, 0.7182], ["O", 0.5275, 0.9414, 0.6513], ["O", 0.4803, 0.0768, 0.4689], ["Zr", 0.7778, 0.304, 0.8391], ["Zr", 0.0811, 0.9976, 0.7433], ["O", 0.9008, 0.6176, 0.6102], ["Zr", 0.4279, 0.6578, 0.7842], ["O", 0.5495, 0.4639, 0.9089], ["Zr", 0.9026, 0.8433, 0.5105], ["Zr", 0.3911, 0.3166, 0.6727], ["O", 0.7192, 0.2381, 0.7593], ["Zr", 0.9782, 0.3234, 0.7663], ["O", 0.16, 0.3453, 0.8072], ["O", 0.5059, 0.7577, 0.9507], ["O", 0.1334, 0.1168, 0.4414], ["O", 0.2923, 0.2316, 0.5597], ["Zr", 0.0571, 0.815, 0.8356], ["O", 0.9396, 0.2128, 0.8213], ["Ta", 0.3879, 0.0002, 0.7869], ["O", 0.8983, 0.5622, 0.8883], ["O", 0.8857, 0.8228, 0.8509], ["O", 0.0654, 0.8167, 0.767], ["O", 0.2917, 0.2798, 0.4716], ["O", 0.2424, 0.4177, 0.6939], ["Zr", 0.1375, 0.0262, 0.6266], ["O", 0.4142, 0.8369, 0.8037], ["Zr", 0.1235, 0.1616, 0.8269]]}, "structure_after_r2scan": {"lattice_angstrom": [[10.99, 0.0, 0.0], [0.0, 10.99, 0.0], [0.0, 0.0, 32.367]], "sites_fractional": [["Si", 0.0272, 0.0115, 0.4256], ["Si", 0.2211, 0.2271, 0.4257], ["Si", 0.9421, 0.4861, 0.4286], ["Si", 0.2742, 0.7654, 0.4264], ["Si", 0.4533, 0.9912, 0.4254], ["Si", 0.7548, 0.265, 0.423], ["Si", 0.5286, 0.513, 0.4233], ["Si", 0.7164, 0.7305, 0.4242], ["Ge", 0.1099, 0.3819, 0.3898], ["Si", 0.3621, 0.1294, 0.3804], ["Ge", 0.1257, 0.8663, 0.3834], ["Si", 0.3806, 0.6244, 0.3851], ["Ge", 0.6233, 0.3725, 0.3783], ["Si", 0.8746, 0.1198, 0.3868], ["Ge", 0.6083, 0.8799, 0.3863], ["Si", 0.8634, 0.6309, 0.3824], ["Si", 0.9954, 0.2489, 0.3422], ["Ge", 0.2456, 0.9963, 0.338], ["Si", 0.9971, 0.7468, 0.3401], ["Ge", 0.2477, 0.4995, 0.3429], ["Si", 0.4949, 0.2466, 0.3386], ["Ge", 0.7481, 0.9983, 0.3419], ["Si", 0.4969, 0.7492, 0.34], ["Ge", 0.7513, 0.5015, 0.3371], ["Si", 0.1236, 0.1264, 0.2971], ["Si", 0.3764, 0.3736, 0.2971], ["Si", 0.1236, 0.6264, 0.2971], ["Si", 0.3764, 0.8736, 0.2971], ["Si", 0.6236, 0.1264, 0.2971], ["Si", 0.8764, 0.3736, 0.2971], ["Si", 0.6236, 0.6264, 0.2971], ["Si", 0.8764, 0.8736, 0.2971], ["Si", 0.9986, 0.0014, 0.2556], ["Si", 0.2514, 0.2486, 0.2556], ["Si", 0.9986, 0.5014, 0.2556], ["Si", 0.2514, 0.7486, 0.2556], ["Si", 0.4986, 0.0014, 0.2556], ["Si", 0.7514, 0.2486, 0.2556], ["Si", 0.4986, 0.5014, 0.2556], ["Si", 0.7514, 0.7486, 0.2556], ["Ge", 0.1236, 0.3736, 0.2132], ["Si", 0.3764, 0.1264, 0.2132], ["Ge", 0.1236, 0.8736, 0.2132], ["Si", 0.3764, 0.6264, 0.2132], ["Ge", 0.6236, 0.3736, 0.2132], ["Si", 0.8764, 0.1264, 0.2132], ["Ge", 0.6236, 0.8736, 0.2132], ["Si", 0.8764, 0.6264, 0.2132], ["Si", 0.9986, 0.2486, 0.1698], ["Ge", 0.2514, 0.0014, 0.1698], ["Si", 0.9986, 0.7486, 0.1698], ["Ge", 0.2514, 0.5014, 0.1698], ["Si", 0.4986, 0.2486, 0.1698], ["Ge", 0.7514, 0.0014, 0.1698], ["Si", 0.4986, 0.7486, 0.1698], ["Ge", 0.7514, 0.5014, 0.1698], ["Si", 0.1236, 0.1264, 0.1273], ["Si", 0.3764, 0.3736, 0.1273], ["Si", 0.1236, 0.6264, 0.1273], ["Si", 0.3764, 0.8736, 0.1273], ["Si", 0.6236, 0.1264, 0.1273], ["Si", 0.8764, 0.3736, 0.1273], ["Si", 0.6236, 0.6264, 0.1273], ["Si", 0.8764, 0.8736, 0.1273], ["Si", 0.9993, 0.0014, 0.0874], ["Si", 0.2543, 0.2491, 0.0824], ["Si", 0.0033, 0.5016, 0.0853], ["Si", 0.2591, 0.742, 0.0843], ["Si", 0.5008, 0.0006, 0.0808], ["Si", 0.75, 0.2507, 0.0861], ["Si", 0.5079, 0.4938, 0.0846], ["Si", 0.7493, 0.7499, 0.0888], ["Ge", 0.118, 0.3713, 0.0395], ["Si", 0.3856, 0.1355, 0.0337], ["Ge", 0.1174, 0.8629, 0.0467], ["Si", 0.3955, 0.6236, 0.0396], ["Ge", 0.6084, 0.3466, 0.0391], ["Si", 0.8879, 0.1378, 0.0456], ["Ge", 0.6274, 0.8565, 0.0411], ["Si", 0.8801, 0.6391, 0.0472], ["Si", 0.0091, 0.2325, 0.9892], ["Ge", 0.2227, 0.0032, 0.0027], ["Si", 0.9743, 0.7754, 0.9998], ["Ge", 0.2663, 0.4975, 0.9971], ["Si", 0.4316, 0.239, 0.9688], ["Ge", 0.778, 0.9854, 0.0098], ["Si", 0.5455, 0.7062, 0.9934], ["Ge", 0.7501, 0.5016, 0.0135], ["Zr", 0.7743, 0.6487, 0.833], ["O", 0.7701, 0.3333, 0.8984], ["O", 0.9635, 0.6514, 0.8111], ["O", 0.0329, 0.259, 0.5207], ["O", 0.7852, 0.6538, 0.7619], ["Zr", 0.1863, 0.6583, 0.5268], ["O", 0.6764, 0.4894, 0.8437], ["O", 0.2518, 0.9789, 0.7426], ["Zr", 0.241, 0.4344, 0.7565], ["O", 0.8847, 0.4295, 0.8104], ["Ta", 0.6848, 0.713, 0.714], ["O", 0.3297, 0.7751, 0.8943], ["Zr", 0.5223, 0.7624, 0.8866], ["O", 0.8522, 0.0067, 0.8993], ["O", 0.0362, 0.8605, 0.6219], ["O", 0.1065, 0.6699, 0.8753], ["O", 0.7176, 0.3716, 0.6402], ["O", 0.4212, 0.4466, 0.7878], ["O", 0.9911, 0.9337, 0.4661], ["O", 0.9104, 0.9028, 0.9812], ["Zr", 0.6986, 0.6965, 0.5981], ["O", 0.7337, 0.874, 0.6104], ["Ta", 0.9962, 0.7064, 0.6416], ["Zr", 0.7115, 0.509, 0.9173], ["O", 0.0943, 0.6828, 0.6936], ["O", 0.871, 0.7104, 0.6908], ["O", 0.6271, 0.617, 0.439], ["O", 0.6866, 0.6753, 0.8962], ["O", 0.545, 0.348, 0.7054], ["O", 0.3007, 0.7405, 0.5637], ["O", 0.3397, 0.1688, 0.9363], ["O", 0.3429, 0.3708, 0.9672], ["O", 0.6768, 0.2349, 0.4651], ["O", 0.1014, 0.4283, 0.8872], ["O", 0.0826, 0.4993, 0.5389], ["Zr", 0.1852, 0.3467, 0.5217], ["O", 0.4994, 0.0866, 0.7613], ["O", 0.5865, 0.9328, 0.8874], ["Zr", 0.0722, 0.5116, 0.8332], ["O", 0.2241, 0.6996, 0.4684], ["O", 0.342, 0.2786, 0.7362], ["O", 0.6977, 0.129, 0.6782], ["O", 0.0827, 0.8861, 0.8916], ["O", 0.0479, 0.4875, 0.7511], ["O", 0.5668, 0.2432, 0.9487], ["O", 0.5058, 0.0281, 0.5762], ["Ta", 0.1872, 0.7573, 0.921], ["O", 0.7014, 0.1334, 0.8648], ["O", 0.0001, 0.1439, 0.6005], ["O", 0.3092, 0.5996, 0.7317], ["O", 0.5464, 0.6676, 0.7458], ["Zr", 0.7056, 0.0416, 0.7426], ["O", 0.5597, 0.2995, 0.8275], ["O", 0.0651, 0.9904, 0.813], ["O", 0.363, 0.8796, 0.4401], ["O", 0.8445, 0.4775, 0.9648], ["O", 0.2803, 0.9994, 0.5958], ["Zr", 0.6483, 0.0255, 0.6216], ["O", 0.2872, 0.1082, 0.8182], ["O", 0.9362, 0.5456, 0.4749], ["O", 0.1083, 0.1545, 0.8909], ["O", 0.8571, 0.3501, 0.7124], ["Zr", 0.5025, 0.2522, 0.4826], ["O", 0.2075, 0.5865, 0.9506], ["O", 0.5142, 0.2637, 0.5441], ["O", 0.107, 0.1133, 0.9798], ["O", 0.4902, 0.4249, 0.4618], ["O", 0.3669, 0.4725, 0.6347], ["Zr", 0.413, 0.5863, 0.5855], ["Zr", 0.2201, 0.2935, 0.9162], ["Ta", 0.7291, 0.9491, 0.8556], ["O", 0.7807, 0.6898, 0.5402], ["Ta", 0.709, 0.2974, 0.6903], ["O", 0.0147, 0.7026, 0.9576], ["O", 0.6933, 0.0346, 0.9675], ["O", 0.4585, 0.616, 0.8439], ["Zr", 0.0061, 0.5199, 0.9324], ["O", 0.6473, 0.7846, 0.8316], ["O", 0.9066, 0.1771, 0.9535], ["Zr", 0.9025, 0.5497, 0.5357], ["O", 0.0687, 0.3401, 0.9555], ["O", 0.4989, 0.2472, 0.6245], ["O", 0.0151, 0.7298, 0.5311], ["O", 0.2217, 0.5777, 0.8042], ["O", 0.3114, 0.5073, 0.5408], ["O", 0.2815, 0.186, 0.6399], ["O", 0.7184, 0.9971, 0.8011], ["O", 0.8101, 0.384, 0.5514], ["O", 0.8776, 0.0328, 0.7353], ["Zr", 0.5061, 0.2806, 0.766], ["Zr", 0.4072, 0.8622, 0.6063], ["O", 0.1261, 0.6127, 0.6215], ["O", 0.5276, 0.7465, 0.5801], ["Zr", 0.7249, 0.162, 0.9269], ["Ta", 0.3893, 0.1539, 0.5902], ["Zr", 0.9711, 0.6608, 0.7434], ["O", 0.866, 0.0118, 0.5344], ["O", 0.7734, 0.7992, 0.4638], ["Zr", 0.8949, 0.1785, 0.5533], ["O", 0.6511, 0.6596, 0.6608], ["O", 0.7298, 0.1696, 0.5874], ["Ta", 0.4784, 0.4412, 0.8539], ["Zr", 0.0117, 0.022, 0.9281], ["O", 0.588, 0.5202, 0.5824], ["O", 0.195, 0.9012, 0.9573], ["Zr", 0.6505, 0.3434, 0.5818], ["O", 0.0734, 0.1787, 0.7589], ["O", 0.6457, 0.5968, 0.9806], ["O", 0.3348, 0.3659, 0.8716], ["O", 0.0906, 0.0283, 0.6833], ["Zr", 0.2496, 0.5958, 0.6702], ["O", 0.8569, 0.3663, 0.4352], ["O", 0.3618, 0.7117, 0.6406], ["O", 0.6683, 0.879, 0.7157], ["O", 0.5029, 0.951, 0.6492], ["O", 0.4772, 0.0782, 0.4655], ["Zr", 0.7564, 0.3038, 0.8381], ["Zr", 0.0548, 0.0, 0.7421], ["O", 0.8804, 0.6242, 0.6082], ["Zr", 0.4013, 0.6573, 0.7837], ["O", 0.5332, 0.4673, 0.9076], ["Zr", 0.8879, 0.8491, 0.5078], ["Zr", 0.3662, 0.3178, 0.6714], ["O", 0.6913, 0.2379, 0.7567], ["Zr", 0.9563, 0.3236, 0.7646], ["O", 0.1341, 0.3474, 0.8055], ["O", 0.5021, 0.7559, 0.9494], ["O", 0.128, 0.1165, 0.4387], ["O", 0.2762, 0.2323, 0.5568], ["Zr", 0.0356, 0.816, 0.8332], ["O", 0.9167, 0.2108, 0.8192], ["Ta", 0.3612, 0.0003, 0.7826], ["O", 0.886, 0.5567, 0.8873], ["O", 0.8637, 0.826, 0.8486], ["O", 0.0384, 0.8179, 0.7645], ["O", 0.2807, 0.2807, 0.4698], ["O", 0.2186, 0.4192, 0.6921], ["Zr", 0.1152, 0.0327, 0.6257], ["O", 0.3837, 0.8373, 0.8007], ["Zr", 0.1, 0.1629, 0.8264]]}, "definitions": "The barrier for holes is the channel's valence edge less the insulator's, and that for electrons is the insulator's conduction edge less the channel's. By our own rule, the glass's valence edge passes over one filled level for every 20 anions, which in oxides usually puts it 0.2 to 0.7 eV under the highest, and with nitrogen can put it further. Its conduction edge passes over up to as many empty levels that are spread over fewer than ten atoms.", "notes_on_the_results": {"why_null": "On silicon, melts by this potential put the conduction edges of Al₂O₃, AlN and ZrO₂ 0.9 to 1.7 eV below those from internal photoemission. Si₃Ge wasn't compared, but its faces are mostly silicon, so its barriers are left null too where the cations are mostly Al or mostly Zr."}, "run_times": ["r²SCAN and HSE06 on the channel's crystal in our DFT code (8 atoms): 120 s on 16 vCPUs (Intel Xeon).", "melt, quench and vibrations of the glass with PET-MAD, 6 runs (93 atoms): 1,764 to 1,951 s each on 4 vCPUs (AMD EPYC).", "r²SCAN relaxation of the glass in our DFT code, 6 runs (93 atoms): 109 to 373 s each on 16 vCPUs (AMD EPYC, Intel Xeon).", "levels of the glass in our DFT code, once with HSE06 and twice with dielectric-dependent PBE0, 6 runs (93 atoms): 173 to 375 s each on 16 vCPUs (AMD EPYC).", "melt and quench of the insulator on the channel with PET-MAD, 10 runs (228 atoms): 988 to 1,588 s each on 16 vCPUs (AMD EPYC, Intel Xeon).", "r²SCAN relaxation of the stack in our DFT code, 10 runs (228 atoms): 151 to 380 s each on 16 vCPUs (AMD EPYC, Intel Xeon)."]}